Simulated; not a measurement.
{"formula": "Cu12Sb3AsS16", "space_group": "Amm2", "property": "Mössbauer parameters", "of": {"nucleus": "121Sb"}, "method": {"name": "r²SCAN", "program": "dft", "known_error": "In our tests its isomer shifts missed 16 measured ones by 0.5 mm/s on average, and its quadrupole couplings missed 83 measured ones of various elements, three of them Sb's, by 10% in the median."}, "notes": ["The parameters are for atoms at rest. Velocities are for the γ ray of 37.13 keV. The coupling is eQVzz, for the ground level's tabulated quadrupole moment Q of −543 mb (Stone, IAEA, INDC(NDS)-0833, 2021). A site's number counts its element's sites in the structure's order.", "The isomer shift is against InSb, from the density at the nucleus by a straight line that is fitted to the measured shifts of 16 sites. In our tests that line put InSb itself at +0.47 mm/s, and not at zero. How well it ranks similar crystals hasn't been tested.", "Spin–orbit coupling is left out, which can move the gradients at and beside Sb. In our tests it moved some heavy elements' by next to nothing, and Bi's in Bi₂Se₃ by over half.", "The remaining notes are on the crystal's structure and ground state.", "r²SCAN puts Cu's and Ag's filled d levels too high, so such a compound's gap is typically 0.6 to 1.1 eV too narrow, and can close."], "structure": {"cell": {"a": 15.115, "b": 7.553, "c": 10.681}, "sites": [["Cu", "2a", 0, 0, 0.0002], ["Cu", "2b", 0.5, 0, 0], ["Cu", "4c", 0.2559, 0, 0.4985], ["Cu", "8f", 0.1261, 0.2489, 0.2496], ["Cu", "8f", 0.379, 0.2481, 0.2489], ["Sb", "2a", 0, 0, 0.4998], ["Sb", "4c", 0.2506, 0, 0.9996], ["As", "2b", 0.5, 0, 0.4979], ["S", "4c", 0.1194, 0, 0.8684], ["S", "4c", 0.1332, 0, 0.37], ["S", "4c", 0.3783, 0, 0.3711], ["S", "4c", 0.3809, 0, 0.8673], ["S", "4d", 0, 0.2384, 0.1327], ["S", "4e", 0.5, 0.2515, 0.1215], ["S", "8f", 0.2521, 0.2392, 0.6321]], "relaxed_in": "r²SCAN", "starting_structure": "a calculated one from the Materials Project"}, "values": {"sites": {"Sb1": {"isomer_shift_mm_per_s": -1.11, "quadrupole_coupling_mm_per_s": -0.39, "Vzz_1e21_V_per_m2": 0.88, "asymmetry": 0.62, "Vzz_axis": "along c"}, "Sb2": {"isomer_shift_mm_per_s": -0.79, "quadrupole_coupling_mm_per_s": -0.2, "Vzz_1e21_V_per_m2": 0.47, "asymmetry": 0.15, "Vzz_axis": "at 54° to its shortest bond (to S)"}}, "mean_isomer_shift_mm_per_s": -0.89}, "ground_state": {"method": "r²SCAN", "program": "dft", "energy_above_hull_meV_per_atom": 19, "magnetic_order": "none"}, "notes_on_the_results": {"notes": ["By Löwdin's projections, Sb1's valence shell holds 1.55 s and 2.46 p electrons, of which the p orbital along the axis of Vzz holds 0.82 electrons, and the two across it 0.82 each on average; Sb2's valence shell holds 1.53 s and 2.47 p electrons, of which the p orbital along the axis of Vzz holds 0.82 electrons, and the two across it 0.82 each on average. These counts move charge from anions to cations, so they compare only between sites with like neighbours, and to about 0.03 electron. In our tests an imbalance of under 0.2 electron followed the gradient poorly. In a few test crystals an s electron was worth about −19 mm/s of shift, and a p electron +1."]}, "run_times": {"this_property": ["r²SCAN single point with electric field gradients, 2 runs (32 atoms): 37 s (96 k-points) and 57 s (192 k-points) on 16 vCPUs (AMD EPYC).", "r²SCAN single point (32 atoms, 180 k-points): 54 s on 16 vCPUs (AMD EPYC).", "Together these used 39 vCPU-minutes."]}}